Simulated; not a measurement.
{"formula": "TaMnFeCo", "space_group": "F-43m", "property": "orbital make-up of the electronic states", "method": {"name": "r²SCAN, with Löwdin's projections of the states", "program": "our DFT code", "known_error": "In our tests on 61 crystals, our DFT code and VASP agreed within 0.05 eV on a centre and 1 point on a share nine times in ten, but another choice of orbitals often changes a share by 10 to 60% of itself, and typically moves a centre by 0.1 eV, or by 0.3 for an early metal's d and 0.7 for a metal's p."}, "notes": ["Our DFT code projects the states on free atoms' orbitals, made orthogonal by Löwdin's method, and our own script averages over energy, so counts and shares are approximate.", "A shell's centre is the mean energy of the middle 80% of its filled states, over all its element's atoms, and its marks are the means around their 10% and 90% points. Its count includes its share of the bonds, so a formally empty shell has one too.", "Energies are from the Fermi level, and states are counted down to −12 eV, or −17 for Ta 5d. A shell may have gaps between its marks, so its centre is a mean and needn't be a level. Weight in a distant band can pull a mark far out, and the centre too.", "Densities of states are of both spins, and are converged to about 5%, except beside narrow peaks and in dips. Those at the Fermi level are averaged over about 0.1 eV, so beside a steep edge they take in its tail.", "The rest of the states lies in shells that aren't named, such as most elements' outer s, or in no orbital, as between the atoms. Most metals' empty p shells aren't projected on, so their neighbours' counts and shares take in part of that weight.", "These states are calculated without spin–orbit coupling, which would split Ta 5d.", "The remaining notes are on the crystal's structure and ground state.", "r²SCAN puts the magnetic metals Cr, Fe and Co too low in energy beside many of their compounds, so one that has been made can seem unstable, most of all where that element is among its competing phases.", "r²SCAN can give a metal moments that are too large, or that the real one lacks, and can choose the wrong order."], "structure": {"cell": {"a": 5.915}, "sites": [["Ta", "4a", 0, 0, 0], ["Mn", "4b", 0.5, 0.5, 0.5], ["Fe", "4c", 0.25, 0.25, 0.25], ["Co", "4d", 0.75, 0.75, 0.75]], "relaxed_in": "r²SCAN", "starting_structure": "a calculated one from the Alexandria database"}, "values": {"filled_shells": {"Ta 5d": {"electrons_per_atom": 4.1, "centre_eV": -2.93, "lower_mark_eV": -4.8, "upper_mark_eV": -1.0}, "Mn 3d": {"electrons_per_atom": 5.7, "centre_eV": -2.44, "lower_mark_eV": -4.3, "upper_mark_eV": -0.8}, "Fe 3d": {"electrons_per_atom": 7.0, "centre_eV": -1.68, "lower_mark_eV": -3.7, "upper_mark_eV": -0.6}, "Co 3d": {"electrons_per_atom": 7.8, "centre_eV": -2.38, "lower_mark_eV": -4.1, "upper_mark_eV": -1.0}}, "states_at_the_fermi_level_per_eV_per_atom": 0.44, "mean_states_per_eV_per_atom_in_ranges_from_the_fermi_level": {"−1.5 to 0 eV": 1.39, "−0.3 to 0 eV": 0.34, "0 to 0.3 eV": 0.53, "0 to 1.5 eV": 0.51}, "shares_at_the_fermi_level_percent": {"Ta 5d": 25, "Fe 3d": 20, "Mn 3d": 15, "Co 3d": 11, "the rest": 29}, "states_at_the_fermi_level_per_eV_per_atom_of_its_element": {"Ta 5d": 0.45, "Mn 3d": 0.26, "Fe 3d": 0.36, "Co 3d": 0.2}}, "ground_state": {"method": "r²SCAN", "program": "our DFT code", "energy_above_hull_meV_per_atom": 72, "magnetic_order": "ferromagnetic"}, "notes_on_the_results": {"notes": ["Within 1.5 eV of the Fermi level the density of states, per eV and atom and averaged over about 0.1 eV, is highest (2.83) at −0.95 eV. It stays above half of that from −1.18 to −0.73 eV. Within 1.5 eV of the Fermi level it is lowest (0.33) at −0.15 eV."]}, "run_times": {"this_property": ["Our DFT code, r²SCAN single point with density of states (4 atoms, 10×10×10 k-mesh, 19×19×19 k-mesh for the density of states, spin-polarised): 43 s on 4 vCPUs (Intel Xeon)."]}}